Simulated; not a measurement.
{"formula": "Co3AuSi6", "space_group": "R-3m", "property": "relaxed structure and formation energy", "method": {"name": "r²SCAN", "program": "dft", "known_error": "On alloys and other crystals with few anions or none in our tests, it missed measured formation enthalpies by 0.05 eV per atom and volumes by 1.5% on average. Its competing phases and elements may have used any of our builds. Put on one zero, their energies agreed within 0.13 meV per atom in nine of ten, but about one magnetic run in fifty ended in another state."}, "notes": ["A learned potential took the relaxation's first steps, and DFT finished it. No distortion of lower symmetry was looked for, except any that an order of spins or orbitals brings, so the crystal may be unstable against one.", "The values with spin–orbit coupling rest on a further run, with no atom moved. All the others leave it out.", "The hull is built from a list of measured and predicted phases of these elements, in the same method. Most of those were relaxed by a learned potential and then loosely by DFT, which in a few left the potential's cell as it was.", "In our tests the cohesive energies of 22 transition metals missed by 0.4 eV per atom on average, and a compound carries its elements' errors in proportion.", "The states at the Fermi level are averaged over about 0.1 eV.", "A label such as Co1 counts that element's sites, in the structure's order.", "The formation energy is relative to ferromagnetic fcc Co (lower in r²SCAN than its usual form), fcc Au and diamond Si.", "Our list of phases has no other structure of this formula, so none was compared.", "r²SCAN puts the magnetic metals Cr, Fe and Co too low in energy beside many of their compounds, so one that has been made can seem unstable, most of all where that element is among its competing phases. In our tests, the formation energies of CoSb, Co₂P, Zr₂Co, HfCo₂, FeGe, FeSi and Cr₃Si lay about 0.1 to 0.2 eV per atom above measured ones, but those of Pt's alloys with Cr or Fe (CrPt₃, FePt, FePt₃ and Fe₃Pt) lay about as far below."], "values": {"formation_energy_eV_per_atom": -0.308, "energy_above_hull_meV_per_atom": 53, "cohesive_energy_eV_per_atom": 4.87, "band_gap_eV": 0.0, "states_at_fermi_level_per_eV_per_atom": 0.39, "unenhanced_sommerfeld_coefficient_mJ_per_K2_per_mol_of_atoms": 0.91, "density_g_per_cm3": 6.71, "volume_Å3_per_atom": 13.42, "magnetic_order": "none", "formation_energy_with_spin_orbit_eV_per_atom": -0.312, "band_gap_with_spin_orbit_eV": 0.0, "states_at_fermi_level_with_spin_orbit_per_eV_per_atom": 0.39, "dimensions_of_bonding": 3, "is_polar": false, "nearest_neighbours_Å": {"Co–Si": 2.28, "Co–Au": 2.55}, "neighbours": {"Co1": "8 Si (6 at 2.29 and 2 at 2.30 Å) [cube]", "Co2": "7 Si (3 at 2.28 and 4 at 2.30 Å) and 1 Au at 2.55 Å", "Au": "2 Co at 2.55 Å and 6 Si at 2.74 Å", "Si1": "4 Co at 2.30 Å and 6 Si (3 at 2.56 and 3 at 2.72 Å)", "Si2": "3 Co at 2.28 Å, 3 Si at 2.72 Å and 3 Au at 2.74 Å", "Si3": "4 Co (3 at 2.29 and 1 at 2.30 Å) and 6 Si (3 at 2.56 and 3 at 2.74 Å)"}, "shortest_distances_of_other_pairs_Å": {"Co–Co": 3.68, "Au–Au": 3.68}, "lowest_mixture_of_other_formulas": [{"formula": "CoSi2", "space_group": "Fm-3m", "share_of_atoms": 0.9, "formation_energy_eV_per_atom": -0.401, "structure_is_from": "the Materials Project"}, {"formula": "Au", "share_of_atoms": 0.1}], "energy_above_that_mixture_meV_per_atom": 53}, "structure": {"cell": {"a": 3.68, "c": 34.338}, "sites": [["Co", "3a", 0, 0, 0], ["Co", "6c", 0, 0, 0.4257], ["Au", "3b", 0, 0, 0.5], ["Si", "6c", 0, 0, 0.067], ["Si", "6c", 0, 0, 0.2169], ["Si", "6c", 0, 0, 0.3586]], "relaxed_in": "r²SCAN", "before_relaxation": {"source": "a guess, made by putting other elements into another crystal's structure, and relaxing or resizing it with learned potentials", "space_group": "R-3m", "cell": {"a": 3.69, "c": 34.113}, "sites": [["Co", "3a", 0, 0, 0], ["Co", "6c", 0, 0, 0.4255], ["Au", "3b", 0, 0, 0.5], ["Si", "6c", 0, 0, 0.0675], ["Si", "6c", 0, 0, 0.217], ["Si", "6c", 0, 0, 0.3584]]}}, "notes_on_the_results": {"notes": ["The relaxed crystal is itself among the listed phases, one built by analogy with a form of Ni₃AuSi₆.", "No lower state came from starting with parallel or opposed spins."]}, "run_times": {"relaxation_and_ground_state": ["The learned potential PET-OMat, first guess at the structure, which DFT may not use (10 atoms): 9 s on 4 vCPUs (AMD EPYC).", "r²SCAN single point, 11 runs (10 atoms): from 6 s (256 k-points, light settings) to 17 s (784 k-points) on 4 vCPUs (AMD EPYC), summing to 1.8 min.", "r²SCAN single point, 8 runs (20 atoms, spin-polarised, light settings): from 8 s (169 k-points) to 17 s (150 k-points) on 16 vCPUs (AMD EPYC), summing to 95 s.", "r²SCAN relaxation (10 atoms, 338 k-points, 6 steps): 8 s on 16 vCPUs (AMD EPYC).", "r²SCAN single point with band energies (10 atoms, 432 k-points, bands at 184 k-points): 10 s on 16 vCPUs (AMD EPYC).", "r²SCAN single point with density of states (10 atoms, 128 k-points, 1,024-point k-mesh for the density of states): 12 s on 4 vCPUs (AMD EPYC).", "r²SCAN+SOC single point with density of states (10 atoms, 128 k-points, 1,024-point k-mesh for the density of states): 13 s on 16 vCPUs (AMD EPYC).", "Together these used 42 vCPU-minutes."]}}